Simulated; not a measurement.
{"formula": "CrCo2Rh9", "space_group": "P4/mmm", "property": "relaxed structure and formation energy", "method": {"name": "r²SCAN", "program": "dft", "known_error": "On magnetic metals in our tests, it missed measured formation enthalpies by 0.08 eV per atom and volumes by 2% on average. Its competing phases and elements may have used any of our builds. Put on one zero, their energies agreed within 0.13 meV per atom in nine of ten, but about one magnetic run in fifty ended in another state."}, "notes": ["A learned potential took the relaxation's first steps, and DFT finished it. No distortion of lower symmetry was looked for, except any that an order of spins or orbitals brings, so the crystal may be unstable against one.", "The hull is built from a list of measured and predicted phases of these elements, in the same method. Most of those were relaxed by a learned potential and then loosely by DFT, which in a few left the potential's cell as it was.", "In our tests the cohesive energies of 22 transition metals missed by 0.4 eV per atom on average, and a compound carries its elements' errors in proportion.", "The states at the Fermi level are averaged over about 0.1 eV.", "A label such as Rh1 counts that element's sites, in the structure's order.", "The formation energy is relative to antiferromagnetic bcc Cr, ferromagnetic fcc Co (lower in r²SCAN than its usual form) and fcc Rh.", "Our list of phases has no other structure of this formula, so none was compared.", "r²SCAN puts the magnetic metals Cr, Fe and Co too low in energy beside many of their compounds, so one that has been made can seem unstable, most of all where that element is among its competing phases. In our tests, the formation energies of CoSb, Co₂P, Zr₂Co, HfCo₂, FeGe, FeSi and Cr₃Si lay about 0.1 to 0.2 eV per atom above measured ones, but those of Pt's alloys with Cr or Fe (CrPt₃, FePt, FePt₃ and Fe₃Pt) lay about as far below.", "r²SCAN can give a metal moments that are too large, or that the real one lacks, and can choose the wrong order."], "values": {"formation_energy_eV_per_atom": -0.041, "energy_above_hull_meV_per_atom": 20, "cohesive_energy_eV_per_atom": 5.2, "band_gap_eV": 0.0, "states_at_fermi_level_per_eV_per_atom": 0.89, "unenhanced_sommerfeld_coefficient_mJ_per_K2_per_mol_of_atoms": 2.1, "density_g_per_cm3": 11.36, "volume_Å3_per_atom": 13.35, "magnetic_order": "ferrimagnetic", "kind_of_order_is_decided_in_this_method": true, "net_moment_μB_per_formula_unit": 5.08, "dimensions_of_bonding": 3, "is_polar": false, "nearest_neighbours_Å": {"Rh–Rh": 2.64, "Co–Rh": 2.65, "Cr–Rh": 2.67}, "neighbours": {"Cr": "12 Rh (4 at 2.67 and 8 at 2.68 Å) [cuboctahedron]", "Co": "12 Rh (8 at 2.65 and 4 at 2.67 Å) [cuboctahedron]", "Rh1": "4 Cr at 2.67 Å and 8 Rh at 2.68 Å [cuboctahedron]", "Rh2": "4 Co at 2.65 Å and 8 Rh (4 at 2.66 and 4 at 2.67 Å) [cuboctahedron]", "Rh3": "8 Rh (4 at 2.64 and 4 at 2.66 Å) and 4 Co at 2.67 Å [cuboctahedron]", "Rh4": "8 Rh (2 at 2.64, 4 at 2.67 and 2 at 2.68 Å), 2 Co at 2.65 Å and 2 Cr at 2.68 Å [cuboctahedron]"}, "shortest_distances_of_other_pairs_Å": {"Co–Co": 3.71, "Cr–Co": 3.77, "Cr–Cr": 3.77}, "lowest_mixture_of_other_formulas": [{"formula": "Rh", "share_of_atoms": 0.357}, {"formula": "CrRh3", "space_group": "Pm-3m", "share_of_atoms": 0.333, "formation_energy_eV_per_atom": -0.155, "structure_is_from": "the Materials Project"}, {"formula": "Co7Rh6", "space_group": "R-3m", "share_of_atoms": 0.309, "formation_energy_eV_per_atom": -0.029, "structure_is_from": "our own calculations"}], "energy_above_that_mixture_meV_per_atom": 20}, "structure": {"cell": {"a": 3.775, "c": 11.246}, "sites": [["Cr", "1a", 0, 0, 0], ["Co", "2g", 0, 0, 0.335], ["Rh", "1c", 0.5, 0.5, 0], ["Rh", "2e", 0, 0.5, 0.5], ["Rh", "2h", 0.5, 0.5, 0.3337], ["Rh", "4i", 0, 0.5, 0.1692]], "relaxed_in": "r²SCAN", "before_relaxation": {"source": "a calculated one from the Alexandria database", "space_group": "P4/mmm", "cell": {"a": 3.787, "c": 11.356}, "sites": [["Cr", "1a", 0, 0, 0], ["Co", "2g", 0, 0, 0.3344], ["Rh", "1c", 0.5, 0.5, 0], ["Rh", "2e", 0, 0.5, 0.5], ["Rh", "2h", 0.5, 0.5, 0.3327], ["Rh", "4i", 0, 0.5, 0.1653]]}}, "run_times": {"relaxation_and_ground_state": ["The learned potential PET-OMat, first guess at the structure, which DFT may not use (12 atoms): 8 s on 4 vCPUs (AMD EPYC).", "r²SCAN single point, 8 runs (12 atoms): from 15 s (196 k-points, light settings) to 49 s (200 k-points, spin-polarised, light settings) on 4 vCPUs (Intel Xeon), summing to 3.8 min.", "r²SCAN single point, 12 runs (spin-polarised): from 10 s (12 atoms, 588 k-points) to 50 s (24 atoms, 128 k-points, light settings) on 16 vCPUs, summing to 4.5 min.", "r²SCAN relaxation, 2 runs (12 atoms, 256 k-points, spin-polarised): 16 s (4 steps) and 24 s (5 steps) on 16 vCPUs (Intel Xeon).", "r²SCAN single point with band energies (12 atoms, 588 k-points, bands at 149 k-points, spin-polarised): 43 s on 16 vCPUs (Intel Xeon).", "Together these used 1.8 vCPU-hours."]}}